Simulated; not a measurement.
{"formula": "Sc5Ga3", "space_group": "C2/m", "property": "magnetic moments under pressure", "method": {"name": "r²SCAN, from cells of slightly less and more volume with the shape and atoms relaxed, at 0 K", "program": "dft", "known_error": "In our tests of r²SCAN on three strongly magnetic metals, the net moment's fall with pressure was within 12% of the measured one in two of them, but three times too small in YFe₂, and in 29 crystals whose d ln m/d ln V was 1 or more, another meta-GGA found no magnetic order in half, and typically differed by a factor of two in the rest."}, "caution": "Some of these results are doubtful; see the notes after them.", "values": {"log_moment_slope_with_log_volume": null, "hydrostatic_bulk_modulus_GPa": 74.8}, "structure": {"cell": {"a": 8.053, "b": 13.935, "c": 5.958, "beta": 91.52}, "sites": [["Sc", "4g", 0, 0.1499, 0], ["Sc", "4h", 0, 0.1825, 0.5], ["Sc", "4i", 0.2667, 0, 0.2634], ["Sc", "8j", 0.1236, 0.3798, 0.2415], ["Ga", "4i", 0.0943, 0, 0.6961], ["Ga", "8j", 0.2, 0.2989, 0.783]], "relaxed_in": "r²SCAN", "starting_structure": "a calculated one from the Materials Project"}, "ground_state": {"method": "r²SCAN", "program": "dft", "energy_above_hull_meV_per_atom": 9, "magnetic_order": "ferromagnetic", "kind_of_order_is_decided_in_this_method": false}, "notes_on_the_results": {"notes": ["With 2% less and more volume (steps of 0.02 in ln V), and the shape and atoms relaxed, in the same magnetic order, the pressure changes by +1.55 and −1.44 GPa, which is a bulk modulus of 74.8 GPa. Each 1% of volume changes a by 0.27%, b by 0.26% and c by 0.47%, and the angles too.", "The moments are too weak for a slope, at 0.039 μB per atom. From the squeezed cell to the stretched one, the integral of the spin density's size is 0.032, 0.039 and 0.045 μB per atom.", "Its elastic constants didn't settle whether the structure is mechanically stable, and these results are for it with its symmetry kept.", "The remaining notes are on the crystal's structure and ground state.", "The magnetic order is undecided, since a rougher run with opposed spins, which are slight within the atomic spheres, ended near or below parallel spins and wasn't followed up. DFT often gives a metal weak moments that the real one lacks, so this one's may not be real."]}, "run_times": {"this_property": ["r²SCAN relaxation in a fixed cell, 9 runs (16 atoms, 288 k-points, spin-polarised): from 73 s (1 step) to 9.7 min (6 steps) on 16 vCPUs (AMD EPYC), summing to 44 min."]}}